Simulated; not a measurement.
{"series": "Ions by the loss of X from MoO2X2, in the gas", "what_changes": "the ligand X", "about": "These values are gathered from the members' own records, and the series may have further members that aren't given here. A pair of members is compared in the methods that have both. The methods disagree on it if two put it in opposite orders, each by more than any stated margin, and it's otherwise too close to tell if one is within that margin. Signs are counted likewise. A percentage is null where the mean size is within the margin. Agreement between methods doesn't show that they're right.", "quantities": [{"quantity": "the threshold at 0 K of dissociative attachment, with the electron on what is lost, in eV", "methods_and_checks": ["A threshold is the least energy that an electron has to bring for the parts at rest, with no barrier or resonance calculated, and a negative one means that the step gives out energy. Single points in PySCF, in a triple-zeta basis with diffuse functions (quadruple zeta for CCSD(T)), on ωB97X-D3(BJ) structures, with a shared spin–orbit shift and, unless the value is vertical, zero-point energy. A member may never have been made. Each ion has the lowest form that any start reached. Other isomers weren't searched for, and may lie lower. Thresholds of attachment aren't checked against measurements."], "members": [{"member": "e⁻ + MoO2H2 → MoO2H + H⁻ (X = H)", "ωB97M-V": 2.21, "PBE0-D3(BJ)": 2.31, "r²SCAN-D4": 2.31, "B2GP-PLYP-D3(BJ)": 2.49, "CCSD(T)": 2.32}, {"member": "e⁻ + MoO2F2 → MoO2F + F⁻ (X = F)", "ωB97M-V": 2.22, "PBE0-D3(BJ)": 2.32, "r²SCAN-D4": 2.51, "B2GP-PLYP-D3(BJ)": 2.34, "CCSD(T)": 2.26}, {"member": "e⁻ + MoO2Cl2 → MoO2Cl + Cl⁻ (X = Cl)", "ωB97M-V": 0.52, "PBE0-D3(BJ)": 0.69, "r²SCAN-D4": 0.81, "B2GP-PLYP-D3(BJ)": 0.85, "CCSD(T)": 0.67}, {"member": "e⁻ + MoO2Br2 → MoO2Br + Br⁻ (X = Br)", "ωB97M-V": 0.16, "PBE0-D3(BJ)": 0.35, "r²SCAN-D4": 0.46, "B2GP-PLYP-D3(BJ)": 0.58, "CCSD(T)": 0.31}, {"member": "e⁻ + MoO2I2 → MoO2I + I⁻ (X = I)", "ωB97M-V": -0.27, "PBE0-D3(BJ)": -0.04, "r²SCAN-D4": 0.03, "B2GP-PLYP-D3(BJ)": 0.29, "CCSD(T)": -0.07}, {"member": "e⁻ + MoO2(NH2)2 → MoO2(NH2) + NH2⁻ (X = NH2, amido)", "ωB97M-V": 3.05, "PBE0-D3(BJ)": 3.19, "r²SCAN-D4": 3.22, "B2GP-PLYP-D3(BJ)": 3.22, "CCSD(T)": 3.04}, {"member": "e⁻ + MoO2(NMe2)2 → MoO2(NMe2) + NMe2⁻ (X = NMe2, dimethylamido)", "ωB97M-V": 2.78, "PBE0-D3(BJ)": 2.89, "r²SCAN-D4": 2.87, "B2GP-PLYP-D3(BJ)": 3.08}, {"member": "e⁻ + MoO2(OH)2 → MoO2(OH) + OH⁻ (X = OH, hydroxo)", "ωB97M-V": 2.82, "PBE0-D3(BJ)": 2.96, "r²SCAN-D4": 3.07, "B2GP-PLYP-D3(BJ)": 2.95, "CCSD(T)": 2.83}, {"member": "e⁻ + MoO2(OMe)2 → MoO2(OMe) + OCH3⁻ (X = OMe, methoxo)", "ωB97M-V": 2.56, "PBE0-D3(BJ)": 2.64, "r²SCAN-D4": 2.73, "B2GP-PLYP-D3(BJ)": 2.79, "CCSD(T)": 2.66}, {"member": "e⁻ + MoO2(acac)2 → MoO2(acac) + acac⁻ (X = acac, acetylacetonato)", "ωB97M-V": 0.34, "PBE0-D3(BJ)": 0.37, "r²SCAN-D4": 0.62, "B2GP-PLYP-D3(BJ)": 0.75}, {"member": "e⁻ + MoO2(Me-amd)2 → MoO2(Me-amd) + Me-amd⁻ (X = Me-amd, N,N'-dimethylacetamidinato)", "ωB97M-V": 1.07, "PBE0-D3(BJ)": 1.15, "r²SCAN-D4": 1.27, "B2GP-PLYP-D3(BJ)": 1.47}], "agreement": {"margin": 0.05, "all methods": {"on_each_member's_sign": {"agree": 10, "disagree": 1}, "on_each_pair's_order": {"agree": 52, "disagree": 2, "too_close_to_tell": 1}}, "PBE0-D3(BJ) against ωB97M-V": {"on_each_member's_sign": {"agree": 10, "disagree": 0, "too_close_to_tell": 1}, "on_each_pair's_order": {"agree": 52, "disagree": 0, "too_close_to_tell": 3}, "mean_difference": 0.125, "mean_absolute_difference_as_percent_of_the_mean_size": 7.6, "mean_absolute_difference_in_changes_between_members_as_percent_of_their_mean_size": 4.6}, "r²SCAN-D4 against ωB97M-V": {"on_each_member's_sign": {"agree": 10, "disagree": 0, "too_close_to_tell": 1}, "on_each_pair's_order": {"agree": 53, "disagree": 0, "too_close_to_tell": 2}, "mean_difference": 0.222, "mean_absolute_difference_as_percent_of_the_mean_size": 13.6, "mean_absolute_difference_in_changes_between_members_as_percent_of_their_mean_size": 6.4}, "B2GP-PLYP-D3(BJ) against ωB97M-V": {"on_each_member's_sign": {"agree": 10, "disagree": 1}, "on_each_pair's_order": {"agree": 53, "disagree": 0, "too_close_to_tell": 2}, "mean_difference": 0.305, "mean_absolute_difference_as_percent_of_the_mean_size": 18.6, "mean_absolute_difference_in_changes_between_members_as_percent_of_their_mean_size": 11.2}, "CCSD(T) against ωB97M-V": {"on_each_member's_sign": {"agree": 8, "disagree": 0}, "on_each_pair's_order": {"agree": 27, "disagree": 0, "too_close_to_tell": 1}, "mean_difference": 0.0938, "mean_absolute_difference_as_percent_of_the_mean_size": 5.6, "mean_absolute_difference_in_changes_between_members_as_percent_of_their_mean_size": 5.9}}}, {"quantity": "the threshold at 0 K of dissociative ionisation, in eV", "methods_and_checks": ["A threshold is the least energy that an electron has to bring for the parts at rest, with no barrier or resonance calculated, and a negative one means that the step gives out energy. Single points in PySCF, in a triple-zeta basis with diffuse functions (quadruple zeta for CCSD(T)), on ωB97X-D3(BJ) structures, with a shared spin–orbit shift and, unless the value is vertical, zero-point energy. A member may never have been made. Each ion has the lowest form that any start reached. Other isomers weren't searched for, and may lie lower. The check that follows covers only the members that are marked as within it. On 16 measured thresholds of dissociative ionisation (of halomethanes, three hydrides and three carbonyls), ωB97M-V is off by a mean of 0.25 eV (2.1%), which passes the limit of 3% that was set beforehand, as do its trends."], "members": [{"member": "e⁻ + MoO2H2 → MoO2H⁺ (rearranged) + H + 2 e⁻ (X = H)", "note": "MoO2H⁺ has 1 stretched or broken Mo–H bond (2.69 Å) and 1 new O–H contact at a bonding distance (0.97 Å). So this value isn't comparable with an intact ion's. ωB97M-V is 0.43 eV from CCSD(T) for this value, so the main value is unsure.", "ωB97M-V": 10.78, "PBE0-D3(BJ)": 10.82, "r²SCAN-D4": 11.3, "B2GP-PLYP-D3(BJ)": 11.22, "CCSD(T)": 11.21}, {"member": "e⁻ + MoO2F2 → MoO2F⁺ + F + 2 e⁻ (X = F)", "ωB97M-V": 15.19, "PBE0-D3(BJ)": 15.14, "r²SCAN-D4": 15.26, "B2GP-PLYP-D3(BJ)": 14.99, "CCSD(T)": 15.11}, {"member": "e⁻ + MoO2Cl2 → MoO2Cl⁺ + Cl + 2 e⁻ (X = Cl)", "ωB97M-V": 13.54, "PBE0-D3(BJ)": 13.56, "r²SCAN-D4": 13.61, "B2GP-PLYP-D3(BJ)": 13.42, "CCSD(T)": 13.48}, {"member": "e⁻ + MoO2Br2 → MoO2Br⁺ + Br + 2 e⁻ (X = Br)", "ωB97M-V": 12.71, "PBE0-D3(BJ)": 12.81, "r²SCAN-D4": 12.87, "B2GP-PLYP-D3(BJ)": 12.73, "CCSD(T)": 12.73}, {"member": "e⁻ + MoO2I2 → MoO2I⁺ + I + 2 e⁻ (X = I)", "ωB97M-V": 11.78, "PBE0-D3(BJ)": 11.9, "r²SCAN-D4": 11.89, "B2GP-PLYP-D3(BJ)": 11.86, "CCSD(T)": 11.78}, {"member": "e⁻ + MoO2(NH2)2 → MoO2(NH2)⁺ + NH2 + 2 e⁻ (X = NH2, amido)", "ωB97M-V": 12.33, "PBE0-D3(BJ)": 12.26, "r²SCAN-D4": 12.17, "B2GP-PLYP-D3(BJ)": 12.12, "CCSD(T)": 12.23}, {"member": "e⁻ + MoO2(NMe2)2 → MoO2(NMe2)⁺ + NMe2 + 2 e⁻ (X = NMe2, dimethylamido)", "ωB97M-V": 11.34, "PBE0-D3(BJ)": 11.26, "r²SCAN-D4": 11.12, "B2GP-PLYP-D3(BJ)": 11.21}, {"member": "e⁻ + MoO2(OH)2 → MoO2(OH)⁺ + OH + 2 e⁻ (X = OH, hydroxo)", "ωB97M-V": 13.58, "PBE0-D3(BJ)": 13.52, "r²SCAN-D4": 13.55, "B2GP-PLYP-D3(BJ)": 13.4, "CCSD(T)": 13.53}, {"member": "e⁻ + MoO2(OMe)2 → MoO2(OMe)⁺ + OCH3 + 2 e⁻ (X = OMe, methoxo)", "ωB97M-V": 12.72, "PBE0-D3(BJ)": 12.62, "r²SCAN-D4": 12.59, "B2GP-PLYP-D3(BJ)": 12.59, "CCSD(T)": 12.74}, {"member": "e⁻ + MoO2(acac)2 → MoO2(acac)⁺ + acac + 2 e⁻ (X = acac, acetylacetonato)", "ωB97M-V": 10.31, "PBE0-D3(BJ)": 10.17, "r²SCAN-D4": 10.25, "B2GP-PLYP-D3(BJ)": 10.46}, {"member": "e⁻ + MoO2(Me-amd)2 → MoO2(Me-amd)⁺ + Me-amd + 2 e⁻ (X = Me-amd, N,N'-dimethylacetamidinato)", "ωB97M-V": 10.14, "PBE0-D3(BJ)": 9.98, "r²SCAN-D4": 9.95, "B2GP-PLYP-D3(BJ)": 10.27}], "agreement": {"margin": 0.05, "all methods": {"on_each_member's_sign": {"agree": 11, "disagree": 0}, "on_each_pair's_order": {"agree": 52, "disagree": 1, "too_close_to_tell": 2}}, "PBE0-D3(BJ) against ωB97M-V": {"on_each_member's_sign": {"agree": 11, "disagree": 0}, "on_each_pair's_order": {"agree": 53, "disagree": 0, "too_close_to_tell": 2}, "mean_difference": -0.0345, "mean_absolute_difference_as_percent_of_the_mean_size": 0.7, "mean_absolute_difference_in_changes_between_members_as_percent_of_their_mean_size": 6.0}, "r²SCAN-D4 against ωB97M-V": {"on_each_member's_sign": {"agree": 11, "disagree": 0}, "on_each_pair's_order": {"agree": 52, "disagree": 1, "too_close_to_tell": 2}, "mean_difference": 0.0127, "mean_absolute_difference_as_percent_of_the_mean_size": 1.3, "mean_absolute_difference_in_changes_between_members_as_percent_of_their_mean_size": 12.8}, "B2GP-PLYP-D3(BJ) against ωB97M-V": {"on_each_member's_sign": {"agree": 11, "disagree": 0}, "on_each_pair's_order": {"agree": 52, "disagree": 0, "too_close_to_tell": 3}, "mean_difference": -0.0136, "mean_absolute_difference_as_percent_of_the_mean_size": 1.3, "mean_absolute_difference_in_changes_between_members_as_percent_of_their_mean_size": 12.2}, "CCSD(T) against ωB97M-V": {"on_each_member's_sign": {"agree": 8, "disagree": 0}, "on_each_pair's_order": {"agree": 26, "disagree": 0, "too_close_to_tell": 2}, "mean_difference": 0.0225, "mean_absolute_difference_as_percent_of_the_mean_size": 0.7, "mean_absolute_difference_in_changes_between_members_as_percent_of_their_mean_size": 10.3}}}, {"quantity": "the threshold at 0 K of dissociative attachment, with the electron on what remains, in eV", "methods_and_checks": ["A threshold is the least energy that an electron has to bring for the parts at rest, with no barrier or resonance calculated, and a negative one means that the step gives out energy. Single points in PySCF, in a triple-zeta basis with diffuse functions (quadruple zeta for CCSD(T)), on ωB97X-D3(BJ) structures, with a shared spin–orbit shift and, unless the value is vertical, zero-point energy. A member may never have been made. Each ion has the lowest form that any start reached. Other isomers weren't searched for, and may lie lower. Thresholds of attachment aren't checked against measurements."], "members": [{"member": "e⁻ + MoO2H2 → MoO2H⁻ + H (X = H)", "ωB97M-V": 0.65, "PBE0-D3(BJ)": 0.65, "r²SCAN-D4": 0.86, "B2GP-PLYP-D3(BJ)": 0.97, "CCSD(T)": 0.83}, {"member": "e⁻ + MoO2F2 → MoO2F⁻ + F (X = F)", "ωB97M-V": 3.22, "PBE0-D3(BJ)": 3.39, "r²SCAN-D4": 3.73, "B2GP-PLYP-D3(BJ)": 3.54, "CCSD(T)": 3.3}, {"member": "e⁻ + MoO2Cl2 → MoO2Cl⁻ + Cl (X = Cl)", "note": "The singlet of MoO2Cl⁻ lies too close to its triplet to be sure of its spin.", "ωB97M-V": 1.54, "PBE0-D3(BJ)": 1.74, "r²SCAN-D4": 2.06, "B2GP-PLYP-D3(BJ)": 2.08, "CCSD(T)": 1.79}, {"member": "e⁻ + MoO2Br2 → MoO2Br⁻ + Br (X = Br)", "note": "ωB97M-V is 0.35 eV from CCSD(T) for this value, so the main value is unsure. The singlet of MoO2Br⁻ lies too close to its triplet to be sure of its spin.", "ωB97M-V": 0.74, "PBE0-D3(BJ)": 1.06, "r²SCAN-D4": 1.39, "B2GP-PLYP-D3(BJ)": 1.47, "CCSD(T)": 1.09}, {"member": "e⁻ + MoO2I2 → MoO2I⁻ + I (X = I)", "note": "ωB97M-V is 0.42 eV from CCSD(T) for this value, so the main value is unsure.", "ωB97M-V": -0.15, "PBE0-D3(BJ)": 0.25, "r²SCAN-D4": 0.51, "B2GP-PLYP-D3(BJ)": 0.75, "CCSD(T)": 0.27}, {"member": "e⁻ + MoO2(NH2)2 → MoO2(NH2)⁻ + NH2 (X = NH2, amido)", "ωB97M-V": 2.01, "PBE0-D3(BJ)": 2.25, "r²SCAN-D4": 2.36, "B2GP-PLYP-D3(BJ)": 2.33, "CCSD(T)": 2.08}, {"member": "e⁻ + MoO2(NMe2)2 → MoO2(NMe2)⁻ + NMe2 (X = NMe2, dimethylamido)", "ωB97M-V": 1.63, "PBE0-D3(BJ)": 1.89, "r²SCAN-D4": 1.95, "B2GP-PLYP-D3(BJ)": 2.12}, {"member": "e⁻ + MoO2(OH)2 → MoO2(OH)⁻ + OH (X = OH, hydroxo)", "ωB97M-V": 2.55, "PBE0-D3(BJ)": 2.78, "r²SCAN-D4": 3.02, "B2GP-PLYP-D3(BJ)": 2.89, "CCSD(T)": 2.65}, {"member": "e⁻ + MoO2(OMe)2 → MoO2(OMe)⁻ + OCH3 (X = OMe, methoxo)", "ωB97M-V": 2.11, "PBE0-D3(BJ)": 2.33, "r²SCAN-D4": 2.55, "B2GP-PLYP-D3(BJ)": 2.59, "CCSD(T)": 2.34}, {"member": "e⁻ + MoO2(acac)2 → MoO2(acac)⁻ + acac (X = acac, acetylacetonato)", "note": "The singlet of MoO2(acac)⁻ lies too close to its triplet to be sure of its spin.", "ωB97M-V": 1.75, "PBE0-D3(BJ)": 1.61, "r²SCAN-D4": 1.81, "B2GP-PLYP-D3(BJ)": 2.34}, {"member": "e⁻ + MoO2(Me-amd)2 → MoO2(Me-amd)⁻ + Me-amd (X = Me-amd, N,N'-dimethylacetamidinato)", "ωB97M-V": 1.64, "PBE0-D3(BJ)": 1.76, "r²SCAN-D4": 1.86, "B2GP-PLYP-D3(BJ)": 2.28}], "agreement": {"margin": 0.05, "all methods": {"on_each_member's_sign": {"agree": 10, "disagree": 1}, "on_each_pair's_order": {"agree": 47, "disagree": 6, "too_close_to_tell": 2}}, "PBE0-D3(BJ) against ωB97M-V": {"on_each_member's_sign": {"agree": 10, "disagree": 1}, "on_each_pair's_order": {"agree": 50, "disagree": 3, "too_close_to_tell": 2}, "mean_difference": 0.184, "mean_absolute_difference_as_percent_of_the_mean_size": 12.8, "mean_absolute_difference_in_changes_between_members_as_percent_of_their_mean_size": 15.4}, "r²SCAN-D4 against ωB97M-V": {"on_each_member's_sign": {"agree": 10, "disagree": 1}, "on_each_pair's_order": {"agree": 49, "disagree": 4, "too_close_to_tell": 2}, "mean_difference": 0.401, "mean_absolute_difference_as_percent_of_the_mean_size": 24.5, "mean_absolute_difference_in_changes_between_members_as_percent_of_their_mean_size": 20.8}, "B2GP-PLYP-D3(BJ) against ωB97M-V": {"on_each_member's_sign": {"agree": 10, "disagree": 1}, "on_each_pair's_order": {"agree": 51, "disagree": 0, "too_close_to_tell": 4}, "mean_difference": 0.515, "mean_absolute_difference_as_percent_of_the_mean_size": 31.5, "mean_absolute_difference_in_changes_between_members_as_percent_of_their_mean_size": 20.5}, "CCSD(T) against ωB97M-V": {"on_each_member's_sign": {"agree": 7, "disagree": 1}, "on_each_pair's_order": {"agree": 28, "disagree": 0}, "mean_difference": 0.21, "mean_absolute_difference_as_percent_of_the_mean_size": 13.0, "mean_absolute_difference_in_changes_between_members_as_percent_of_their_mean_size": 11.4}}}]}